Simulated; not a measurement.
{"formula": "La6WO12", "space_group": "R-3", "property": "Seebeck coefficient against doping and temperature", "of": {"carriers": "electrons"}, "method": {"name": "Boltzmann equation at a constant relaxation time, on r²SCAN's bands with spin–orbit coupling", "program": "The DFT code and BoltzTraP2 26.3.1"}, "notes": ["BoltzTraP2 interpolated the bands from 60 k-points that symmetry leaves distinct, and misses further points near the edges by about 3 meV.", "Each mass is that of one parabolic band with as many electrons and the same conductivity or Seebeck coefficient.", "The values without an axis are for grains of all orientations side by side.", "While one sign of carrier conducts, the coefficient depends on how the relaxation time changes with energy, and not on its length. The second set of values has scattering in proportion to the density of states, which in doped crystals missed measurements by more, nearly always falling short, and sometimes had the wrong sign.", "The highest power factor is sought among the dopings of 10¹⁷ to 10²¹ per cm³ that give the coefficient the carriers' own sign, and leave the Fermi level within 0.5 eV of the gap.", "Doping only moves the Fermi level in the static crystal's bands, which is crude at 10²¹ per cm³. Phonon drag and polarons are left out, and whether the crystal can be so doped or so heated isn't calculated.", "The remaining notes are on the crystal's structure and ground state.", "In a wide-gap oxide of Ti, V, Nb, Ta, Mo or W, the gap in r²SCAN is typically 0 to 15% below the measured edge of absorption, by our tests."], "caution": "Some of these results are doubtful; see the notes after them.", "values": {"net_doping_per_cm3": [1e+18, 1e+19, 1e+20, 1e+21], "seebeck_coefficient_microvolt_per_K": {"300 K": [-757, -558, -359, -151], "600 K": [-773, -574, -375, -169], "900 K": [-785, -586, -387, -182]}, "seebeck_coefficient_with_scattering_by_density_of_states_microvolt_per_K": {"300 K": [-763, -564, -365, -161], "600 K": [-780, -581, -382, -176], "900 K": [-789, -591, -392, -186]}, "seebeck_coefficient_by_axis_microvolt_per_K": {"a": {"300 K": [-762, -563, -364, -156], "600 K": [-773, -574, -375, -168], "900 K": [-782, -583, -384, -178]}, "c": {"300 K": [-749, -550, -351, -142], "600 K": [-773, -575, -376, -171], "900 K": [-790, -592, -393, -189]}}, "conductivity_over_relaxation_time_1e18_per_ohm_m_s": {"300 K": [0.0013, 0.013, 0.13, 1.2], "600 K": [0.00076, 0.0076, 0.075, 0.66], "900 K": [0.0005, 0.005, 0.05, 0.44]}, "conductivity_over_relaxation_time_by_axis_1e18_per_ohm_m_s": {"a": {"300 K": [0.0013, 0.013, 0.13, 1.1], "600 K": [0.00073, 0.0073, 0.072, 0.64], "900 K": [0.00048, 0.0048, 0.048, 0.43]}, "c": {"300 K": [0.0015, 0.015, 0.15, 1.3], "600 K": [0.00081, 0.0081, 0.08, 0.7], "900 K": [0.00054, 0.0054, 0.054, 0.48]}}, "fermi_level_above_the_conduction_band_bottom_eV": {"300 K": [-0.19, -0.14, -0.08, -0.01], "600 K": [-0.42, -0.3, -0.18, -0.06], "900 K": [-0.65, -0.48, -0.3, -0.11]}, "conductivity_mass_in_electron_masses": {"300 K": [21, 21, 21, 24], "600 K": [37, 37, 38, 43], "900 K": [56, 56, 57, 63]}, "seebeck_mass_in_electron_masses": {"300 K": [7.7, 7.7, 7.5, 6.2], "600 K": [4.4, 4.3, 4.3, 3.6], "900 K": [3.2, 3.2, 3.1, 2.7]}, "highest_power_factor_over_relaxation_time_1e10_W_per_m_K2_s": {"300 K": 3.0, "600 K": 2.0, "900 K": 1.5}, "doping_at_that_power_factor_per_cm3": {"300 K": 6e+20, "600 K": 7e+20, "900 K": 8e+20}, "seebeck_coefficient_at_that_power_factor_microvolt_per_K": {"300 K": -202, "600 K": -205, "900 K": -204}, "gap_of_these_bands_eV": 3.49}, "structure": {"cell": {"a": 10.305, "c": 9.935}, "sites": [["La", "18f", 0.0477, 0.7916, 0.6487], ["W", "3a", 0, 0, 0], ["O", "18f", 0.0372, 0.8095, 0.4045], ["O", "18f", 0.04, 0.8649, 0.8937]], "relaxed_in": "r²SCAN", "starting_structure": "a calculated one from the Alexandria database"}, "ground_state": {"method": "r²SCAN", "program": "dft", "energy_above_hull_meV_per_atom": 0, "magnetic_order": "none"}, "notes_on_the_results": {"notes": ["The electrons are so heavy that they may hop rather than move in bands, which the calculation assumes.", "The bands have a gap of 3.49 eV, against a gap of 3.59 eV without spin–orbit coupling. r²SCAN puts empty f bands too low and filled ones too high, so these results would be unreliable if the narrow f bands of La lay near a band edge, which this calculation doesn't tell.", "Within 0.3 eV of their bottom, the conduction bands have minima at the zone-boundary point k = (0.5, 0.5, 0) (one valley) and at the zone-boundary point k = (0, 1, 0.5) (one valley, 0.14 eV higher). Here k is in the reciprocal axes of the conventional cell. Valleys with a barrier of under 15 meV between them count as one."], "on_the_method": {"known_error": "In our only tests with gaps over 1 eV in r²SCAN, on three oxides and TiCoSb, whose gaps reach 2.2 eV, it fell short of all 14 measured coefficients, typically by a third."}}, "run_times": {"this_property": ["r²SCAN+SOC single point with band energies, 2 runs (19 atoms, 54 k-points): 25 s (bands at 30 k-points) and 58 s (bands at 70 k-points) on 16 vCPUs (AMD EPYC).", "BoltzTraP2, band interpolation and Boltzmann transport (19 atoms, 20 bands, 60 irreducible k-points): 3 s on 4 vCPUs (AMD EPYC).", "BoltzTraP2, band interpolation and search for valleys (19 atoms, 20 bands, 60 irreducible k-points): 1 s on 4 vCPUs (AMD EPYC).", "Together these used 22 vCPU-minutes."]}}